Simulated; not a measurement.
{"material": "amorphous Al₅₁Ti₄₀Mg₉ oxide", "family": "amorphous high-κ oxides", "design": {"base": "Al", "second": "Mg", "second_percent": 9, "third": "Ti", "third_percent": 40, "fourth": null, "fourth_percent": 0, "nitrogen": 0}, "nominal_atomic_percent": {"Al": 19.21, "Mg": 3.39, "O": 62.34, "Ti": 15.07}, "method": "One cell of this glass, which learned potentials quenched from the melt and DFT then relaxed. One cell's values scatter about the glass's. Springs kept the hot anions from pairing. So fast a quench leaves more disorder than a real glass has, and the composition may really crystallise or unmix. VASP then calculated the cells in r²SCAN+rVV10 at one k-point, without spin. A cell counts as relaxed if no force is over 0.15 eV/Å. A learned potential proposes how the ions follow a strain or a field, and directions in which it slides are pinned. That can leave one cell's modulus a fifth too high. The moduli are Voigt's averages, an upper bound. Neighbours are counted within 1.32 times the cation's usual distance to its three nearest anions, and their means are over the cations. The mean bond length averages each kind of bond's median. The formation energy is from the elements' crystals and molecules, whose runs had their own cutoff and k-meshes, with no correction. The electrons' responses are plain r²SCAN's. The spectrum is of independent electrons on a finer mesh, with the empty bands raised by HSE06's shift. Tauc's line is fitted where α is 30,000 to 200,000 per cm, and no gap is given where it ends well below the cells' lowest transitions. The index is at 633 nm, from ε∞ in a finite field, with that spectrum's dispersion.", "check_against_measurements": {"summary": "Against measurements on dense films and bulk glasses of oxides and oxynitrides, this method's mean error, and its root-mean-square error in a change, were: density 1% low and 5% (45 cases); Young's modulus 18% low and 21% (29 cases); index 1% high and 3% (34 cases); dielectric constant κ 3% low and 37% (76 cases); Tauc gap 13% low and 23% (31 cases, and 1 with no value). Over amorphous materials of all sorts, they were 1% high and 2% for 50 bond lengths, and 1% high and 13% for 53 coordination numbers. No formation energy or thermal conductivity was compared.", "properties": {"density": {"bar": "met", "least_change_taken_as_resolved": "12%"}, "Young's modulus": {"bar": "missed, with an error in a change of 21% (23% among films), against a bar of 11% and 64% for predicting no change", "least_change_taken_as_resolved": "26%"}, "refractive index": {"bar": "missed, with an error in a change of 4.1% among films, against a bar of 3.5% and 19% for predicting no change", "least_change_taken_as_resolved": "7%"}, "dielectric constant κ": {"bar": "missed, with an error in a change of 37% (45% among films), against a bar of 15% and 90% for predicting no change", "least_change_taken_as_resolved": "57%"}, "Tauc gap": {"bar": "missed, with an error in a change of 23%, against a bar of 9% and 39% for predicting no change", "least_change_taken_as_resolved": "26%"}, "mean bond length": {"bar": "missed, with an error in a change of 2.7% among films, against a bar of 2% and 22% for predicting no change", "least_change_taken_as_resolved": "4%"}, "mean coordination number": {"bar": "missed, with an error in a change of 13% (15% among films), against a bar of 10% and 69% for predicting no change", "least_change_taken_as_resolved": "17%"}}}, "atoms_in_the_cell": {"Al": 18, "Mg": 4, "O": 61, "Ti": 15}, "density_g_per_cm3": 3.547, "youngs_modulus_gpa": 147.7, "mean_coordination": 5.081, "mean_bond_length_angstrom": 1.891, "formation_energy_ev_per_atom": -3.244, "static_dielectric_constant": 15.941, "refractive_index": 2.002, "tauc_gap_ev": 4.304, "bulk_modulus_gpa": 118.86, "shear_modulus_gpa": 57.12, "electronic_dielectric_constant": 3.849, "hse06_gap_between_levels_at_gamma_ev": 4.124, "failures": [], "structure_from_the_learned_potential": {"cubic_cell_side_angstrom": 10.221, "positions_angstrom": {"Al": [[0.678, 8.899, 4.246], [6.169, 4.099, 7.015], [3.917, 2.492, 6.163], [5.302, 5.77, 4.972], [8.687, 0.702, 4.676], [9.495, 9.768, 1.834], [1.472, 7.789, 6.75], [6.197, 8.689, 5.277], [5.967, 2.194, 8.917], [2.404, 0.143, 1.894], [9.896, 4.57, 3.68], [1.004, 1.171, 6.378], [7.076, 3.114, 4.253], [8.083, 5.063, 8.63], [5.057, 5.465, 2.232], [8.899, 2.951, 6.901], [0.416, 7.098, 1.959], [3.557, 9.81, 6.186]], "Mg": [[8.379, 7.55, 9.951], [3.388, 7.648, 3.701], [2.379, 7.512, 9.999], [1.224, 4.514, 6.354]], "O": [[7.188, 1.901, 0.196], [3.784, 6.753, 8.886], [8.173, 2.269, 5.345], [5.193, 5.662, 6.968], [1.296, 6.094, 0.743], [9.174, 6.433, 7.917], [2.232, 8.88, 5.541], [1.507, 3.159, 0.126], [1.437, 5.034, 8.435], [9.878, 0.683, 0.28], [9.974, 5.208, 5.287], [8.7, 9.083, 8.609], [4.386, 1.668, 9.754], [0.12, 0.275, 5.124], [2.301, 6.302, 6.51], [3.95, 5.217, 3.815], [7.708, 9.536, 1.096], [9.416, 3.652, 8.657], [0.661, 0.487, 7.956], [5.947, 4.059, 5.204], [8.578, 0.814, 2.901], [7.93, 4.533, 6.806], [0.357, 2.771, 6.389], [7.546, 7.182, 5.252], [2.754, 9.58, 0.306], [6.679, 3.832, 8.76], [5.331, 2.499, 7.186], [3.135, 1.805, 2.079], [1.49, 7.534, 3.269], [2.775, 1.167, 6.377], [9.39, 5.973, 2.651], [3.882, 2.379, 4.374], [3.804, 4.078, 9.116], [10.079, 8.331, 0.733], [10.204, 7.869, 5.784], [7.302, 7.105, 1.464], [0.878, 10.054, 2.623], [4.957, 10.199, 5.164], [6.273, 8.507, 7.132], [5.421, 8.506, 9.896], [1.282, 3.889, 3.466], [6.308, 4.54, 1.286], [9.278, 8.493, 3.276], [8.324, 3.863, 3.27], [6.39, 5.882, 3.452], [6.231, 1.879, 3.258], [7.608, 9.914, 5.665], [3.08, 3.949, 6.439], [6.52, 8.681, 3.401], [9.194, 3.399, 0.951], [3.815, 9.37, 7.874], [3.445, 9.645, 3.15], [4.541, 7.177, 1.913], [1.261, 8.156, 8.474], [5.359, 0.095, 1.679], [8.281, 1.554, 7.924], [4.828, 7.503, 5.058], [6.089, 0.404, 8.593], [3.739, 4.294, 1.61], [6.872, 6.472, 8.962], [8.893, 5.58, 0.014]], "Ti": [[8.986, 2.191, 9.856], [5.493, 7.272, 8.268], [3.301, 3.07, 0.244], [7.779, 7.309, 3.352], [5.905, 8.386, 1.529], [3.019, 3.632, 3.228], [7.062, 0.899, 1.74], [8.0, 4.841, 1.564], [3.297, 5.307, 7.775], [7.492, 10.043, 7.585], [0.211, 9.536, 9.145], [9.009, 6.505, 6.18], [4.576, 0.833, 3.449], [0.539, 4.697, 9.914], [4.347, 9.991, 9.444]]}}, "structure_relaxed_by_dft": {"cubic_cell_side_angstrom": 10.215, "positions_angstrom": {"Al": [[0.674, 8.899, 4.246], [6.164, 4.098, 7.009], [3.922, 2.485, 6.154], [5.298, 5.771, 4.97], [8.688, 0.704, 4.68], [9.485, 9.76, 1.845], [1.462, 7.788, 6.75], [6.193, 8.691, 5.271], [5.97, 2.193, 8.912], [2.393, 0.135, 1.892], [9.885, 4.57, 3.68], [1.009, 1.183, 6.39], [7.065, 3.108, 4.254], [8.073, 5.057, 8.633], [5.049, 5.458, 2.231], [8.895, 2.951, 6.897], [0.435, 7.074, 1.948], [3.556, 9.798, 6.179]], "Mg": [[8.38, 7.539, 9.944], [3.382, 7.647, 3.708], [2.384, 7.523, 9.982], [1.234, 4.52, 6.32]], "O": [[7.194, 1.895, 0.175], [3.781, 6.746, 8.872], [8.166, 2.269, 5.344], [5.199, 5.666, 6.964], [1.311, 6.085, 0.724], [9.194, 6.413, 7.926], [2.226, 8.871, 5.534], [1.491, 3.138, 0.103], [1.434, 5.002, 8.4], [9.88, 0.669, 0.301], [9.96, 5.216, 5.28], [8.693, 9.076, 8.605], [4.39, 1.672, 9.748], [0.123, 0.278, 5.142], [2.286, 6.299, 6.501], [3.946, 5.215, 3.808], [7.708, 9.542, 1.1], [9.407, 3.645, 8.66], [0.657, 0.522, 7.976], [5.939, 4.058, 5.201], [8.569, 0.813, 2.909], [7.926, 4.529, 6.811], [0.359, 2.783, 6.384], [7.54, 7.183, 5.244], [2.755, 9.57, 0.304], [6.665, 3.839, 8.759], [5.334, 2.491, 7.18], [3.133, 1.79, 2.071], [1.485, 7.526, 3.271], [2.777, 1.162, 6.379], [9.396, 5.962, 2.631], [3.875, 2.375, 4.366], [3.791, 4.074, 9.107], [10.068, 8.315, 0.744], [10.185, 7.867, 5.79], [7.295, 7.113, 1.46], [0.875, 10.04, 2.64], [4.956, 10.196, 5.16], [6.272, 8.505, 7.132], [5.417, 8.503, 9.894], [1.274, 3.891, 3.455], [6.304, 4.541, 1.285], [9.259, 8.495, 3.295], [8.308, 3.872, 3.281], [6.379, 5.891, 3.451], [6.22, 1.885, 3.254], [7.605, 9.909, 5.661], [3.091, 3.949, 6.423], [6.514, 8.682, 3.396], [9.184, 3.375, 0.968], [3.814, 9.352, 7.867], [3.448, 9.628, 3.138], [4.536, 7.17, 1.907], [1.254, 8.16, 8.47], [5.36, 0.104, 1.669], [8.277, 1.551, 7.912], [4.824, 7.503, 5.061], [6.087, 0.399, 8.593], [3.749, 4.269, 1.61], [6.883, 6.481, 8.954], [8.881, 5.566, 0.022]], "Ti": [[8.998, 2.183, 9.851], [5.491, 7.269, 8.265], [3.284, 3.059, 0.238], [7.773, 7.31, 3.341], [5.887, 8.382, 1.527], [3.016, 3.631, 3.233], [7.059, 0.907, 1.735], [7.999, 4.819, 1.562], [3.289, 5.305, 7.764], [7.488, 10.038, 7.578], [0.207, 9.54, 9.151], [8.996, 6.502, 6.189], [4.57, 0.834, 3.433], [0.547, 4.693, 9.888], [4.351, 9.992, 9.434]]}}, "run_times": ["melt and quench on the learned potential PET-MAD-S 1.6 (with VASP's single points, to correct its pressure), 6 runs (98 to 101 atoms): 6,552 to 9,661 s each on 4 vCPUs (AMD EPYC).", "r²SCAN+rVV10 relaxation in VASP, 6 runs (98 to 101 atoms): 398 to 1,717 s each on 16 vCPUs (AMD EPYC, Intel Xeon).", "r²SCAN response to a field in VASP, 4 runs (98 to 101 atoms): 1,556 to 1,748 s each on 16 vCPUs (AMD EPYC, Intel Xeon).", "r²SCAN+rVV10 force constants in VASP, 4 runs (98 to 101 atoms): 531 to 1,385 s each on 16 vCPUs (AMD EPYC, Intel Xeon).", "r²SCAN+rVV10 elastic constants in VASP, 6 runs (98 to 101 atoms): 871 to 2,352 s each on 16 vCPUs (AMD EPYC, Intel Xeon).", "HSE06 levels in VASP, 4 runs (98 to 101 atoms): 184 to 358 s each on 16 vCPUs (AMD EPYC).", "r²SCAN optical spectrum in VASP, 4 runs (98 to 101 atoms): 507 to 748 s each on 16 vCPUs (AMD EPYC)."]}